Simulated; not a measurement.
{"formula": "Ni5PdSe12", "space_group": "C2/m", "property": "relaxed structure and formation energy", "method": {"name": "r²SCAN+rVV10", "program": "dft", "known_error": "On layered crystals in our tests, it missed measured formation enthalpies by 0.08 eV per atom and volumes by 1.9% on average. Its competing phases and elements may have used any of our builds. Put on one zero, their energies agreed within 0.13 meV per atom in nine of ten, but about one magnetic run in fifty ended in another state."}, "notes": ["The hull is built from a list of measured and predicted phases of these elements, in the same method. Most of those were relaxed by a learned potential and then loosely by DFT, which in a few left the potential's cell as it was.", "In our tests the cohesive energies of 22 transition metals missed by 0.4 eV per atom on average, and a compound carries its elements' errors in proportion.", "The states at the Fermi level are averaged over about 0.1 eV.", "A label such as Ni1 counts that element's sites, in the structure's order.", "Our list of phases has no other structure of this formula, so none was compared."], "values": {"formation_energy_eV_per_atom": -0.326, "energy_above_hull_meV_per_atom": 16, "cohesive_energy_eV_per_atom": 3.74, "band_gap_eV": 0.0, "states_at_fermi_level_per_eV_per_atom": 0.4, "unenhanced_sommerfeld_coefficient_mJ_per_K2_per_mol_of_atoms": 0.95, "density_g_per_cm3": 6.54, "volume_Å3_per_atom": 19.02, "magnetic_order": "none", "dimensions_of_bonding": 2, "is_polar": false, "nearest_neighbours_Å": {"Ni–Se": 2.37, "Pd–Se": 2.49}, "neighbours": {"Ni1, Ni2 and Ni3": "6 Se at 2.37 to 2.39 Å [NiSe₆ octahedron, angles 83 to 96°]", "Pd": "6 Se at 2.49 Å [PdSe₆ octahedron, angles 84 to 96°]", "Se1 and Se3": "2 Ni at 2.37 Å and 1 Pd at 2.49 Å", "Se2 and Se4": "3 Ni at 2.38 to 2.39 Å"}, "shortest_distances_of_other_pairs_Å": {"Ni–Ni": 3.55, "Ni–Pd": 3.55}, "lowest_mixture_of_other_formulas": [{"formula": "NiSe2", "space_group": "Pa-3", "share_of_atoms": 0.833, "formation_energy_eV_per_atom": -0.346, "structure_is_from": "the Materials Project"}, {"formula": "PdSe2", "space_group": "P-3m1", "share_of_atoms": 0.167, "formation_energy_eV_per_atom": -0.323, "structure_is_by_analogy": true}], "energy_above_that_mixture_meV_per_atom": 16}, "structure": {"cell": {"a": 6.153, "b": 10.658, "c": 10.637, "beta": 101.05}, "sites": [["Ni", "2a", 0, 0, 0], ["Ni", "4g", 0, 0.3331, 0], ["Ni", "4h", 0, 0.1667, 0.5], ["Pd", "2d", 0, 0.5, 0.5], ["Se", "4i", 0.1108, 0, 0.3785], ["Se", "4i", 0.2954, 0, 0.8839], ["Se", "8j", 0.134, 0.3256, 0.3783], ["Se", "8j", 0.2059, 0.1664, 0.1174]], "relaxed_in": "r²SCAN+rVV10", "before_relaxation": {"source": "a calculated one from the Alexandria database", "space_group": "C2/m", "cell": {"a": 6.281, "b": 10.868, "c": 10.376, "beta": 91.97}, "sites": [["Ni", "2a", 0, 0, 0], ["Ni", "4g", 0, 0.3334, 0], ["Ni", "4h", 0, 0.1671, 0.5], ["Pd", "2d", 0, 0.5, 0.5], ["Se", "4i", 0.146, 0, 0.3789], ["Se", "4i", 0.3233, 0, 0.8839], ["Se", "8j", 0.1712, 0.3257, 0.3785], ["Se", "8j", 0.176, 0.1665, 0.1163]]}}, "notes_on_the_results": {"notes": ["DFT reaches this structure both by itself and after a learned potential has taken the relaxation's first steps. No distortion of lower symmetry was looked for, except any that an order of spins or orbitals brings, so the crystal may be unstable against one.", "Through their 6 Se, Ni1 and Ni2 each share edges with 6 Ni. Through its 6 Se, Ni3 shares edges with 3 Ni and 3 Pd. Through its 6 Se, Pd shares edges with 6 Ni.", "The strongest bonds, judged by their lengths, form layers, and the shortest contact between those is Se–Se at 3.35 Å.", "The formation energy is relative to ferromagnetic fcc Ni, fcc Pd (ferromagnetic in r²SCAN+rVV10, unlike the real metal; the moments lower that metal by about 10 meV per Pd atom) and trigonal Se.", "The PdSe₂ in the mixture lies 9 meV per atom below a measured form, which is in space group Pbca (COD 1539273).", "No lower state came from starting with parallel or opposed spins. The first, coarse run had moments, which died in the relaxation."]}, "run_times": {"relaxation_and_ground_state": ["The learned potential PET-OMat, first guess at the structure, which DFT may not use (18 atoms): 13 s on 4 vCPUs (AMD EPYC).", "r²SCAN+rVV10 single point, 12 runs: from 14 s (18 atoms, 30 k-points, spin-polarised) to 75 s (36 atoms, 48 k-points, spin-polarised, light settings) on 16 vCPUs, summing to 7.2 min.", "r²SCAN+rVV10 relaxation, 6 runs (18 atoms): from 23 s (42 k-points, 5 steps) to 1.8 min (147 k-points, spin-polarised, 6 steps) on 16 vCPUs (Intel Xeon), summing to 6.0 min.", "r²SCAN+rVV10 single point with band energies (18 atoms, 144 k-points, bands at 224 k-points): 78 s on 16 vCPUs (Intel Xeon).", "Together these used 3.9 vCPU-hours."]}}